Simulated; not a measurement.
{"formula": "Ca3Cu2Ga4", "space_group": "C2/m", "property": "orbital make-up of the electronic states", "method": {"name": "r²SCAN, with Löwdin's projections of the states", "program": "our DFT code", "known_error": "In our tests on 61 crystals, our DFT code and VASP agreed within 0.05 eV on a centre and 1 point on a share nine times in ten, but another choice of orbitals often changes a share by 10 to 60% of itself, and typically moves a centre by 0.1 eV, or by 0.3 for an early metal's d and 0.7 for a metal's p."}, "notes": ["Our DFT code projects the states on free atoms' orbitals, made orthogonal by Löwdin's method, and our own script averages over energy, so counts and shares are approximate.", "A shell's centre is the mean energy of the middle 80% of its filled states, over all its element's atoms, and its marks are the means around their 10% and 90% points. Its count includes its share of the bonds, so a formally empty shell has one too.", "Energies are from the Fermi level, and states are counted down to −12 eV, or −17 for Ga 4s and Ga 4p. A shell may have gaps between its marks, so its centre is a mean and needn't be a level. Weight in a distant band can pull a mark far out, and the centre too.", "Densities of states are of both spins, and are converged to about 5%, except beside narrow peaks and in dips. Those at the Fermi level are averaged over about 0.1 eV, so beside a steep edge they take in its tail.", "The rest of the states lies in shells that aren't named, such as most elements' outer s, or in no orbital, as between the atoms. Most metals' empty p shells aren't projected on, so their neighbours' counts and shares take in part of that weight.", "The empty d shell of Ca is projected on for the shares, and not for the counts.", "The d shell of Ca is wide enough to take in part of the neighbours' states, so its weight at the Fermi level can be too high."], "structure": {"cell": {"a": 10.592, "b": 4.355, "c": 8.505, "beta": 110.56}, "sites": [["Ca", "2a", 0, 0, 0], ["Ca", "4i", 0.3216, 0, 0.35], ["Cu", "4i", 0.4048, 0, 0.7338], ["Ga", "4i", 0.0292, 0, 0.364], ["Ga", "4i", 0.2664, 0, 0.9251]], "relaxed_in": "r²SCAN", "starting_structure": "a calculated one from the Alexandria database"}, "values": {"filled_shells": {"Cu 3d": {"electrons_per_atom": 9.8, "centre_eV": -2.91, "lower_mark_eV": -3.3, "upper_mark_eV": -2.4}, "Ga 4s": {"electrons_per_atom": 1.4, "centre_eV": -6.15, "lower_mark_eV": -8.2, "upper_mark_eV": -2.1}, "Ga 4p": {"electrons_per_atom": 2.7, "centre_eV": -2.08, "lower_mark_eV": -5.7, "upper_mark_eV": -0.4}}, "states_at_the_fermi_level_per_eV_per_atom": 0.42, "mean_states_per_eV_per_atom_in_ranges_from_the_fermi_level": {"−1.5 to 0 eV": 0.52, "−0.3 to 0 eV": 0.48, "0 to 0.3 eV": 0.35, "0 to 1.5 eV": 0.35}, "shares_at_the_fermi_level_percent": {"Ga 4p": 57, "Ca 3d": 27, "Cu 3d": 6, "Ga 4s": 3, "the rest": 7}, "states_at_the_fermi_level_per_eV_per_atom_of_its_element": {"Ca 3d": 0.34, "Cu 3d": 0.11, "Ga 4s": 0.026, "Ga 4p": 0.53}}, "ground_state": {"method": "r²SCAN", "program": "our DFT code", "energy_above_hull_meV_per_atom": 18, "magnetic_order": "none"}, "notes_on_the_results": {"notes": ["Within 1.5 eV of the Fermi level the density of states, per eV and atom and averaged over about 0.1 eV, is highest (0.64) at −0.70 eV. Within 1.5 eV of the Fermi level it is lowest (0.27) at +0.90 eV."]}, "run_times": {"this_property": ["Our DFT code, r²SCAN single point with density of states, 2 runs (9 atoms, 405 k-points, 2,601-point k-mesh for the density of states): 50 to 53 s each on 16 vCPUs (AMD EPYC).", "Of these, the runs added for the analysis of the shells (methods run: r²SCAN) used 14 vCPU-minutes.", "Of these, the runs added for the analysis of the Fermi level (methods run: r²SCAN) used 13 vCPU-minutes.", "A calculation may also rest on runs that weren't added for it."]}}